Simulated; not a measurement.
{"series": "CH2N* → CH2* + N*, on the clean faces of conductors", "what_changes": "the face", "about": "These values are gathered from the members' own records, and the series may have further members that aren't given here. A pair of members is compared in the methods that have both. The methods disagree on it if two put it in opposite orders, each by more than any stated margin, and it's otherwise too close to tell if one is within that margin. Signs are counted likewise. A percentage is null where the mean size is within the margin. Agreement between methods doesn't show that they're right.", "quantities": [{"quantity": "the reaction's energy, in eV", "methods_and_checks": ["Plane-wave PAW DFT. rev-vdW-DF2 made the structures and vibrations, from starts that learned potentials proposed, and r²SCAN+rVV10, optB88-vdW and RPBE are single points on those structures. optB88-vdW is close kin to rev-vdW-DF2, so their agreement shows little, and RPBE has no dispersion, so it binds large fragments too weakly. A star marks what is adsorbed. Each fragment is alone in its cell on a clean face, where a film that grows is crowded and rough. Energies are electronic, with no zero-point energy unless they say so. Against 9 binding energies of H, O and small molecules on Ru, Rh and Ir, derived from measurements, the mean absolute error was 0.33 eV (29% of the mean size) in rev-vdW-DF2, 0.49 (43%) in r²SCAN+rVV10, 0.33 (29%) in optB88-vdW and 0.29 (25%) in RPBE. In rev-vdW-DF2, all of them were too strong. RPBE's error is mostly that of NH₃ and two alkanes, which it binds too weakly or not at all. In rev-vdW-DF2, 7 differences between them of over 0.2 eV (0.61 on average) were 25% off, and 100% had the right sign. So rev-vdW-DF2 missed our pass mark (0.2 eV and 25%, with differences under 50% off and 85% right in sign). Trends between faces are barely tested. No measured case had a halogen, a precursor or a large ligand, or was on Mo or a compound."], "members": [{"member": "Al₃Sc(111)", "rev-vdW-DF2": -0.75, "r²SCAN+rVV10": -0.88, "optB88-vdW": -0.86, "RPBE": -0.61}, {"member": "Al₃Ta(110)", "rev-vdW-DF2": -0.11, "r²SCAN+rVV10": -0.06, "optB88-vdW": -0.25, "RPBE": -0.21}, {"member": "Al₃Ti(110)", "rev-vdW-DF2": -0.24, "r²SCAN+rVV10": -0.26, "optB88-vdW": -0.37, "RPBE": -0.16}, {"member": "C49-TiSi₂(021)", "rev-vdW-DF2": -0.55, "r²SCAN+rVV10": -0.7, "optB88-vdW": -0.64, "RPBE": -0.57}, {"member": "C54-TiSi₂(111)", "rev-vdW-DF2": -0.67, "r²SCAN+rVV10": -0.75, "optB88-vdW": -0.71, "RPBE": -0.56}, {"member": "C54-TiSi₂(131)", "rev-vdW-DF2": -0.56, "r²SCAN+rVV10": -0.66, "optB88-vdW": -0.58, "RPBE": -0.5}, {"member": "Co(0001)", "rev-vdW-DF2": 0.14, "r²SCAN+rVV10": 0.65, "optB88-vdW": 0.2, "RPBE": 0.38}, {"member": "CoAl(110)", "rev-vdW-DF2": 0.3, "r²SCAN+rVV10": 0.1, "optB88-vdW": 0.41, "RPBE": 0.49}, {"member": "CoSi(100)", "note": "N* has a moment, but r²SCAN+rVV10 would make the whole slab a magnet. So that method ran without spin, and its energy includes rev-vdW-DF2's change with spin, of -0.01 eV.", "rev-vdW-DF2": 0.43, "r²SCAN+rVV10": 0.3, "optB88-vdW": 0.38, "RPBE": 0.41}, {"member": "CoSi₂(110)", "rev-vdW-DF2": -0.22, "r²SCAN+rVV10": -0.45, "optB88-vdW": -0.28, "RPBE": -0.02}, {"member": "CoSi₂(111)", "note": "N* moves an atom of the slab by 0.81 Å, so it doesn't simply lie on the face as that was cut.", "rev-vdW-DF2": 0.74, "r²SCAN+rVV10": 0.61, "optB88-vdW": 0.73, "RPBE": 1.03}, {"member": "CsCl-type RuSi(110)", "rev-vdW-DF2": 0.97, "r²SCAN+rVV10": 0.95, "optB88-vdW": 0.96, "RPBE": 1.11}, {"member": "Cu(111)", "rev-vdW-DF2": 1.87, "r²SCAN+rVV10": 1.7, "optB88-vdW": 1.94, "RPBE": 2.02}, {"member": "D0₂₃-ZrAl₃(110)", "rev-vdW-DF2": -0.58, "r²SCAN+rVV10": -0.7, "optB88-vdW": -0.73, "RPBE": -0.64}, {"member": "HfN(100)", "rev-vdW-DF2": 1.16, "r²SCAN+rVV10": 0.64, "optB88-vdW": 0.97, "RPBE": 1.28}, {"member": "HfSi(210)", "rev-vdW-DF2": -0.48, "r²SCAN+rVV10": -0.58, "optB88-vdW": -0.5, "RPBE": -0.38}, {"member": "Ir(111)", "rev-vdW-DF2": 0.13, "r²SCAN+rVV10": 0.11, "optB88-vdW": 0.15, "RPBE": 0.14}, {"member": "IrAl(110)", "rev-vdW-DF2": 0.85, "r²SCAN+rVV10": 0.8, "optB88-vdW": 0.82, "RPBE": 0.91}, {"member": "IrSi(011)", "rev-vdW-DF2": 0.74, "r²SCAN+rVV10": 0.67, "optB88-vdW": 0.87, "RPBE": 1.09}, {"member": "MnP-type RhSi(011)", "rev-vdW-DF2": 0.88, "r²SCAN+rVV10": 0.91, "optB88-vdW": 0.91, "RPBE": 1.13}, {"member": "Mo(110)", "rev-vdW-DF2": -0.56, "r²SCAN+rVV10": -0.74, "optB88-vdW": -0.53, "RPBE": -0.51}, {"member": "Mo(111)", "rev-vdW-DF2": -0.48, "r²SCAN+rVV10": -0.54, "optB88-vdW": -0.48, "RPBE": -0.5}, {"member": "Mo(321)", "rev-vdW-DF2": -0.16, "r²SCAN+rVV10": -0.28, "optB88-vdW": -0.2, "RPBE": -0.35}, {"member": "Mo₃Si(110)", "rev-vdW-DF2": 0.39, "r²SCAN+rVV10": 0.4, "optB88-vdW": 0.35, "RPBE": 0.36}, {"member": "Mo₅Si₃(110)", "rev-vdW-DF2": -0.12, "r²SCAN+rVV10": -0.26, "optB88-vdW": -0.16, "RPBE": -0.3}, {"member": "NbSi₂(10-12)", "note": "CH2N* moves an atom of the slab by 0.77 Å, so it doesn't simply lie on the face as that was cut. N* moves an atom of the slab by 0.78 Å, so it doesn't simply lie on the face as that was cut.", "rev-vdW-DF2": -0.47, "r²SCAN+rVV10": -0.59, "optB88-vdW": -0.51, "RPBE": -0.45}, {"member": "Ni(111)", "rev-vdW-DF2": 0.33, "r²SCAN+rVV10": 0.47, "optB88-vdW": 0.39, "RPBE": 0.43}, {"member": "NiAl(100)", "rev-vdW-DF2": -1.05, "r²SCAN+rVV10": -1.2, "optB88-vdW": -1.1, "RPBE": -1.0}, {"member": "NiAl(110)", "rev-vdW-DF2": 0.69, "r²SCAN+rVV10": 0.57, "optB88-vdW": 0.7, "RPBE": 0.87}, {"member": "NiSi(010)", "rev-vdW-DF2": -0.88, "r²SCAN+rVV10": -1.03, "optB88-vdW": -0.92, "RPBE": -0.85}, {"member": "NiSi(111)", "rev-vdW-DF2": -0.09, "r²SCAN+rVV10": -0.19, "optB88-vdW": -0.13, "RPBE": -0.02}, {"member": "NiSi₂(111)", "rev-vdW-DF2": 0.88, "r²SCAN+rVV10": 1.14, "optB88-vdW": 0.79, "RPBE": 1.09}, {"member": "Ni₂Al₃(10-11)", "rev-vdW-DF2": -1.19, "r²SCAN+rVV10": -1.33, "optB88-vdW": -1.28, "RPBE": -1.25}, {"member": "Pt(111)", "rev-vdW-DF2": 0.29, "r²SCAN+rVV10": 0.25, "optB88-vdW": 0.29, "RPBE": 0.23}, {"member": "PtSi(011)", "note": "N* moves an atom of the slab by 1.58 Å, so it doesn't simply lie on the face as that was cut.", "rev-vdW-DF2": 1.21, "r²SCAN+rVV10": 1.11, "optB88-vdW": 1.17, "RPBE": 1.35}, {"member": "Rh(111)", "rev-vdW-DF2": 0.0, "r²SCAN+rVV10": -0.13, "optB88-vdW": 0.1, "RPBE": 0.08}, {"member": "RhAl(110)", "rev-vdW-DF2": 1.01, "r²SCAN+rVV10": 0.96, "optB88-vdW": 0.97, "RPBE": 1.12}, {"member": "Ru(0001)", "rev-vdW-DF2": -0.39, "r²SCAN+rVV10": -0.51, "optB88-vdW": -0.31, "RPBE": -0.3}, {"member": "Ru(10-11)", "rev-vdW-DF2": -0.5, "r²SCAN+rVV10": -0.62, "optB88-vdW": -0.39, "RPBE": -0.4}, {"member": "Ru(10-15)", "rev-vdW-DF2": -0.33, "r²SCAN+rVV10": -0.42, "optB88-vdW": -0.31, "RPBE": -0.48}, {"member": "RuAl(100)", "rev-vdW-DF2": 0.17, "r²SCAN+rVV10": 0.3, "optB88-vdW": 0.1, "RPBE": 0.27}, {"member": "RuAl(110)", "rev-vdW-DF2": 0.02, "r²SCAN+rVV10": -0.14, "optB88-vdW": 0.08, "RPBE": 0.01}, {"member": "ScSi(010)", "rev-vdW-DF2": 0.17, "r²SCAN+rVV10": 0.15, "optB88-vdW": 0.16, "RPBE": 0.39}, {"member": "TaSi₂(10-12)", "note": "CH2N* moves an atom of the slab by 0.82 Å, so it doesn't simply lie on the face as that was cut. CH2* moves an atom of the slab by 0.92 Å, so it doesn't simply lie on the face as that was cut. N* moves an atom of the slab by 0.77 Å, so it doesn't simply lie on the face as that was cut.", "rev-vdW-DF2": -0.51, "r²SCAN+rVV10": -0.58, "optB88-vdW": -0.58, "RPBE": -0.45}, {"member": "TiN(100)", "rev-vdW-DF2": 1.91, "r²SCAN+rVV10": 1.96, "optB88-vdW": 2.06, "RPBE": 2.34}, {"member": "TiSi(210)", "rev-vdW-DF2": -0.38, "r²SCAN+rVV10": -0.46, "optB88-vdW": -0.39, "RPBE": -0.28}, {"member": "Ti₅Si₃(0001)", "note": "CH2N* has no spin in r²SCAN+rVV10, which would make the slab a stronger magnet. Its energy includes rev-vdW-DF2's change with spin less the clean slab's, of -0.01 eV. CH2N* had the program's warning on its electronic state: unconfirmed state. CH2* has no spin in r²SCAN+rVV10, which would make the slab a stronger magnet. Its energy includes rev-vdW-DF2's change with spin less the clean slab's, of -0.01 eV. CH2* had the program's warning on its electronic state: unconfirmed state. N* has no spin in r²SCAN+rVV10, which would make the slab a stronger magnet. Its energy includes rev-vdW-DF2's change with spin less the clean slab's, of -0.01 eV. N* had the program's warning on its electronic state: unconfirmed state. N* has an atom of N sunk below the slab's outer ones, and lies 1.59 eV in rev-vdW-DF2 under its lowest pose without that. Sites under a face weren't sought, so another face's or fragment's may have been missed.", "rev-vdW-DF2": -2.89, "r²SCAN+rVV10": -2.97, "optB88-vdW": -2.86, "RPBE": -2.32}, {"member": "W(110)", "rev-vdW-DF2": -0.75, "r²SCAN+rVV10": -0.96, "optB88-vdW": -0.69, "RPBE": -0.69}, {"member": "ZrSi₂(021)", "rev-vdW-DF2": -0.5, "r²SCAN+rVV10": -0.66, "optB88-vdW": -0.57, "RPBE": -0.52}, {"member": "hexagonal MoSi₂(10-11)", "rev-vdW-DF2": -0.13, "r²SCAN+rVV10": -0.15, "optB88-vdW": -0.18, "RPBE": -0.4}, {"member": "tetragonal MoSi₂(110)", "rev-vdW-DF2": -0.39, "r²SCAN+rVV10": -0.64, "optB88-vdW": -0.4, "RPBE": -0.31}, {"member": "tetragonal MoSi₂(112)", "note": "N* moves distant atoms of the slab by up to 0.46 Å, so its energy may include a change of the face itself.", "rev-vdW-DF2": -0.51, "r²SCAN+rVV10": -0.61, "optB88-vdW": -0.53, "RPBE": -0.47}, {"member": "tetragonal WSi₂(112)", "note": "CH2* moves distant atoms of the slab by up to 0.41 Å, so its energy may include a change of the face itself.", "rev-vdW-DF2": -0.44, "r²SCAN+rVV10": -0.52, "optB88-vdW": -0.46, "RPBE": -0.4}, {"member": "β-Mo₂N(001)", "rev-vdW-DF2": -0.35, "r²SCAN+rVV10": -0.34, "optB88-vdW": -0.28, "RPBE": -0.21}, {"member": "γ-TiAl(110)", "rev-vdW-DF2": -1.06, "r²SCAN+rVV10": -1.22, "optB88-vdW": -1.06, "RPBE": -0.85}, {"member": "δ-Ni₂Si(100)", "rev-vdW-DF2": 0.54, "r²SCAN+rVV10": 0.38, "optB88-vdW": 0.6, "RPBE": 0.74}, {"member": "ε-TaN(10-11)", "rev-vdW-DF2": -0.35, "r²SCAN+rVV10": -0.34, "optB88-vdW": -0.48, "RPBE": -0.59}, {"member": "η₂-CuAl(001)", "rev-vdW-DF2": 0.07, "r²SCAN+rVV10": 0.0, "optB88-vdW": -0.04, "RPBE": 0.25}, {"member": "θ-CuAl₂(001)", "rev-vdW-DF2": -0.92, "r²SCAN+rVV10": -1.1, "optB88-vdW": -1.01, "RPBE": -0.92}, {"member": "θ-CuAl₂(101)", "note": "N* moves an atom of the slab by 0.82 Å, so it doesn't simply lie on the face as that was cut.", "rev-vdW-DF2": -0.4, "r²SCAN+rVV10": -0.44, "optB88-vdW": -0.47, "RPBE": -0.44}], "agreement": {"margin": 0.05, "all methods but RPBE": {"on_each_member's_sign": {"agree": 57, "disagree": 2, "too_close_to_tell": 1}, "on_each_pair's_order": {"agree": 1577, "disagree": 51, "too_close_to_tell": 142}}, "all methods": {"on_each_member's_sign": {"agree": 55, "disagree": 2, "too_close_to_tell": 3}, "on_each_pair's_order": {"agree": 1510, "disagree": 91, "too_close_to_tell": 169}}, "r²SCAN+rVV10 against rev-vdW-DF2": {"on_each_member's_sign": {"agree": 57, "disagree": 0, "too_close_to_tell": 3}, "on_each_pair's_order": {"agree": 1617, "disagree": 25, "too_close_to_tell": 128}, "mean_difference": -0.0802, "mean_absolute_difference_as_percent_of_the_mean_size": 20.1, "mean_absolute_difference_in_changes_between_members_as_percent_of_their_mean_size": 15.0}, "optB88-vdW against rev-vdW-DF2": {"on_each_member's_sign": {"agree": 57, "disagree": 0, "too_close_to_tell": 3}, "on_each_pair's_order": {"agree": 1627, "disagree": 9, "too_close_to_tell": 134}, "mean_difference": -0.0178, "mean_absolute_difference_as_percent_of_the_mean_size": 10.0, "mean_absolute_difference_in_changes_between_members_as_percent_of_their_mean_size": 9.8}, "RPBE against rev-vdW-DF2": {"on_each_member's_sign": {"agree": 56, "disagree": 0, "too_close_to_tell": 4}, "on_each_pair's_order": {"agree": 1567, "disagree": 40, "too_close_to_tell": 163}, "mean_difference": 0.078, "mean_absolute_difference_as_percent_of_the_mean_size": 21.3, "mean_absolute_difference_in_changes_between_members_as_percent_of_their_mean_size": 19.0}}}, {"quantity": "the barrier, as the rise from the reactants to the highest of them, the top and the products, in eV", "methods_and_checks": ["Plane-wave PAW DFT. rev-vdW-DF2 made the structures and vibrations, from starts that learned potentials proposed, and r²SCAN+rVV10, optB88-vdW and RPBE are single points on those structures. optB88-vdW is close kin to rev-vdW-DF2, so their agreement shows little, and RPBE has no dispersion, so it binds large fragments too weakly. A star marks what is adsorbed. Each fragment is alone in its cell on a clean face, where a film that grows is crowded and rough. Energies are electronic, with no zero-point energy unless they say so. Against 15 barriers of small molecules on Ru, Rh, Ir and NiAl, derived from measurements (three are those of functionals that match molecular beams, one of them RPBE), the mean absolute error was 0.41 eV (46% of the mean size) in rev-vdW-DF2, 0.50 (55%) in r²SCAN+rVV10, 0.35 (39%) in optB88-vdW and 0.16 (18%) in RPBE. On average rev-vdW-DF2 put the 7 from the gas 0.56 eV (77%) too low, the 5 splittings on the surface 0.29 eV (31%) too low and the 3 recombinations 0.28 eV (22%) too high. In rev-vdW-DF2, 29 differences between them of over 0.2 eV (0.87 on average) were 58% off, and 86% had the right sign. So rev-vdW-DF2 missed our pass mark (0.2 eV and 25%, with differences under 50% off and 85% right in sign). RPBE met it. Trends between faces are barely tested. No measured case had a halogen, a precursor or a large ligand, or was on Mo or a silicide."], "members": [{"member": "Al₃Sc(111)", "rev-vdW-DF2": 1.14, "r²SCAN+rVV10": 1.18, "optB88-vdW": 1.06, "RPBE": 1.25}, {"member": "Al₃Ta(110)", "rev-vdW-DF2": 1.22, "r²SCAN+rVV10": 1.27, "optB88-vdW": 1.21, "RPBE": 1.23}, {"member": "Al₃Ti(110)", "rev-vdW-DF2": 1.13, "r²SCAN+rVV10": 1.17, "optB88-vdW": 1.11, "RPBE": 1.19}, {"member": "C49-TiSi₂(021)", "rev-vdW-DF2": 0.88, "r²SCAN+rVV10": 0.91, "optB88-vdW": 0.83, "RPBE": 0.87}, {"member": "C54-TiSi₂(111)", "rev-vdW-DF2": 0.84, "r²SCAN+rVV10": 0.9, "optB88-vdW": 0.73, "RPBE": 1.0}, {"member": "C54-TiSi₂(131)", "rev-vdW-DF2": 1.38, "r²SCAN+rVV10": 1.5, "optB88-vdW": 1.38, "RPBE": 1.41}, {"member": "Co(0001)", "rev-vdW-DF2": 1.34, "r²SCAN+rVV10": 1.55, "optB88-vdW": 1.41, "RPBE": 1.49}, {"member": "CoAl(110)", "rev-vdW-DF2": 1.85, "r²SCAN+rVV10": 1.89, "optB88-vdW": 1.85, "RPBE": 1.92}, {"member": "CoSi(100)", "note": "N* has a moment, but r²SCAN+rVV10 would make the whole slab a magnet. So that method ran without spin, and its energy includes rev-vdW-DF2's change with spin, of -0.01 eV.", "rev-vdW-DF2": 1.42, "r²SCAN+rVV10": 1.37, "optB88-vdW": 1.4, "RPBE": 1.55}, {"member": "CoSi₂(110)", "rev-vdW-DF2": 1.3, "r²SCAN+rVV10": 1.18, "optB88-vdW": 1.31, "RPBE": 1.5}, {"member": "CoSi₂(111)", "note": "N* moves an atom of the slab by 0.81 Å, so it doesn't simply lie on the face as that was cut.", "rev-vdW-DF2": 1.87, "r²SCAN+rVV10": 1.93, "optB88-vdW": 1.87, "RPBE": 2.0}, {"member": "CsCl-type RuSi(110)", "rev-vdW-DF2": 2.12, "r²SCAN+rVV10": 2.23, "optB88-vdW": 2.1, "RPBE": 2.15}, {"member": "Cu(111)", "rev-vdW-DF2": 2.31, "r²SCAN+rVV10": 2.26, "optB88-vdW": 2.37, "RPBE": 2.43}, {"member": "D0₂₃-ZrAl₃(110)", "rev-vdW-DF2": 1.33, "r²SCAN+rVV10": 1.43, "optB88-vdW": 1.25, "RPBE": 1.37}, {"member": "HfN(100)", "rev-vdW-DF2": 1.74, "r²SCAN+rVV10": 1.5, "optB88-vdW": 1.61, "RPBE": 1.97}, {"member": "HfSi(210)", "rev-vdW-DF2": 1.64, "r²SCAN+rVV10": 1.68, "optB88-vdW": 1.65, "RPBE": 1.66}, {"member": "Ir(111)", "rev-vdW-DF2": 1.61, "r²SCAN+rVV10": 1.73, "optB88-vdW": 1.56, "RPBE": 1.56}, {"member": "IrAl(110)", "rev-vdW-DF2": 2.08, "r²SCAN+rVV10": 2.21, "optB88-vdW": 2.0, "RPBE": 2.1}, {"member": "IrSi(011)", "rev-vdW-DF2": 1.86, "r²SCAN+rVV10": 1.91, "optB88-vdW": 1.97, "RPBE": 2.18}, {"member": "MnP-type RhSi(011)", "rev-vdW-DF2": 1.98, "r²SCAN+rVV10": 2.04, "optB88-vdW": 2.02, "RPBE": 2.22}, {"member": "Mo(110)", "rev-vdW-DF2": 0.96, "r²SCAN+rVV10": 0.96, "optB88-vdW": 1.0, "RPBE": 1.05}, {"member": "Mo(111)", "rev-vdW-DF2": 0.74, "r²SCAN+rVV10": 0.76, "optB88-vdW": 0.79, "RPBE": 0.85}, {"member": "Mo(321)", "rev-vdW-DF2": 0.66, "r²SCAN+rVV10": 0.71, "optB88-vdW": 0.66, "RPBE": 0.68}, {"member": "Mo₃Si(110)", "rev-vdW-DF2": 1.48, "r²SCAN+rVV10": 1.51, "optB88-vdW": 1.49, "RPBE": 1.5}, {"member": "Mo₅Si₃(110)", "rev-vdW-DF2": 1.43, "r²SCAN+rVV10": 1.49, "optB88-vdW": 1.44, "RPBE": 1.41}, {"member": "NbSi₂(10-12)", "note": "CH2N* moves an atom of the slab by 0.77 Å, so it doesn't simply lie on the face as that was cut. N* moves an atom of the slab by 0.78 Å, so it doesn't simply lie on the face as that was cut.", "rev-vdW-DF2": 0.91, "r²SCAN+rVV10": 0.94, "optB88-vdW": 0.89, "RPBE": 0.92}, {"member": "Ni(111)", "rev-vdW-DF2": 1.45, "r²SCAN+rVV10": 1.57, "optB88-vdW": 1.51, "RPBE": 1.54}, {"member": "NiAl(100)", "rev-vdW-DF2": 1.3, "r²SCAN+rVV10": 1.34, "optB88-vdW": 1.29, "RPBE": 1.39}, {"member": "NiAl(110)", "rev-vdW-DF2": 1.83, "r²SCAN+rVV10": 1.88, "optB88-vdW": 1.84, "RPBE": 1.92}, {"member": "NiSi(010)", "rev-vdW-DF2": 1.33, "r²SCAN+rVV10": 1.36, "optB88-vdW": 1.28, "RPBE": 1.35}, {"member": "NiSi(111)", "rev-vdW-DF2": 1.57, "r²SCAN+rVV10": 1.64, "optB88-vdW": 1.51, "RPBE": 1.61}, {"member": "NiSi₂(111)", "rev-vdW-DF2": 1.7, "r²SCAN+rVV10": 1.78, "optB88-vdW": 1.59, "RPBE": 1.85}, {"member": "Ni₂Al₃(10-11)", "note": "The top has a force of 0.38 eV/Å in the run that gave its energy.", "rev-vdW-DF2": 1.09, "r²SCAN+rVV10": 0.97, "optB88-vdW": 1.0, "RPBE": 1.05}, {"member": "Pt(111)", "rev-vdW-DF2": 1.8, "r²SCAN+rVV10": 1.93, "optB88-vdW": 1.76, "RPBE": 1.71}, {"member": "PtSi(011)", "note": "N* moves an atom of the slab by 1.58 Å, so it doesn't simply lie on the face as that was cut. The top moves an atom of the slab by 1.43 Å, so it doesn't simply lie on the face as that was cut. The minimum just after the top lies 0.45 eV below the products apart, so the way back from there is that much higher. ", "rev-vdW-DF2": 2.38, "r²SCAN+rVV10": 2.42, "optB88-vdW": 2.19, "RPBE": 2.44}, {"member": "Rh(111)", "rev-vdW-DF2": 1.52, "r²SCAN+rVV10": 1.57, "optB88-vdW": 1.55, "RPBE": 1.55}, {"member": "RhAl(110)", "rev-vdW-DF2": 2.19, "r²SCAN+rVV10": 2.29, "optB88-vdW": 2.13, "RPBE": 2.2}, {"member": "Ru(0001)", "rev-vdW-DF2": 1.43, "r²SCAN+rVV10": 1.47, "optB88-vdW": 1.45, "RPBE": 1.49}, {"member": "Ru(10-11)", "rev-vdW-DF2": 1.2, "r²SCAN+rVV10": 1.21, "optB88-vdW": 1.25, "RPBE": 1.28}, {"member": "Ru(10-15)", "rev-vdW-DF2": 0.89, "r²SCAN+rVV10": 0.91, "optB88-vdW": 0.89, "RPBE": 0.86}, {"member": "RuAl(100)", "rev-vdW-DF2": 1.71, "r²SCAN+rVV10": 1.86, "optB88-vdW": 1.69, "RPBE": 1.91}, {"member": "RuAl(110)", "rev-vdW-DF2": 1.7, "r²SCAN+rVV10": 1.66, "optB88-vdW": 1.72, "RPBE": 1.69}, {"member": "ScSi(010)", "rev-vdW-DF2": 1.14, "r²SCAN+rVV10": 1.19, "optB88-vdW": 1.16, "RPBE": 1.43}, {"member": "TaSi₂(10-12)", "note": "CH2N* moves an atom of the slab by 0.82 Å, so it doesn't simply lie on the face as that was cut. CH2* moves an atom of the slab by 0.92 Å, so it doesn't simply lie on the face as that was cut. N* moves an atom of the slab by 0.77 Å, so it doesn't simply lie on the face as that was cut.", "rev-vdW-DF2": 0.89, "r²SCAN+rVV10": 0.91, "optB88-vdW": 0.87, "RPBE": 0.89}, {"member": "TiN(100)", "rev-vdW-DF2": 2.72, "r²SCAN+rVV10": 2.77, "optB88-vdW": 2.75, "RPBE": 2.99}, {"member": "TiSi(210)", "rev-vdW-DF2": 1.56, "r²SCAN+rVV10": 1.68, "optB88-vdW": 1.56, "RPBE": 1.59}, {"member": "Ti₅Si₃(0001)", "note": "CH2N* has no spin in r²SCAN+rVV10, which would make the slab a stronger magnet. Its energy includes rev-vdW-DF2's change with spin less the clean slab's, of -0.01 eV. CH2N* had the program's warning on its electronic state: unconfirmed state. CH2* has no spin in r²SCAN+rVV10, which would make the slab a stronger magnet. Its energy includes rev-vdW-DF2's change with spin less the clean slab's, of -0.01 eV. CH2* had the program's warning on its electronic state: unconfirmed state. N* has no spin in r²SCAN+rVV10, which would make the slab a stronger magnet. Its energy includes rev-vdW-DF2's change with spin less the clean slab's, of -0.01 eV. N* had the program's warning on its electronic state: unconfirmed state. N* has an atom of N sunk below the slab's outer ones, and lies 1.59 eV in rev-vdW-DF2 under its lowest pose without that. Sites under a face weren't sought, so another face's or fragment's may have been missed. The top has no spin in r²SCAN+rVV10, which would make the slab a stronger magnet. Its energy includes rev-vdW-DF2's change with spin less the clean slab's, of -0.01 eV. The top had the program's warning on its electronic state: unconfirmed state.", "rev-vdW-DF2": 0.98, "r²SCAN+rVV10": 1.07, "optB88-vdW": 1.0, "RPBE": 1.18}, {"member": "W(110)", "rev-vdW-DF2": 0.92, "r²SCAN+rVV10": 0.87, "optB88-vdW": 0.97, "RPBE": 0.99}, {"member": "ZrSi₂(021)", "rev-vdW-DF2": 0.83, "r²SCAN+rVV10": 0.83, "optB88-vdW": 0.79, "RPBE": 0.81}, {"member": "hexagonal MoSi₂(10-11)", "rev-vdW-DF2": 0.98, "r²SCAN+rVV10": 1.12, "optB88-vdW": 0.96, "RPBE": 0.86}, {"member": "tetragonal MoSi₂(110)", "rev-vdW-DF2": 1.38, "r²SCAN+rVV10": 1.35, "optB88-vdW": 1.31, "RPBE": 1.42}, {"member": "tetragonal MoSi₂(112)", "note": "N* moves distant atoms of the slab by up to 0.46 Å, so its energy may include a change of the face itself. The top moves distant atoms of the slab by up to 0.47 Å, so its energy may include a change of the face itself.", "rev-vdW-DF2": 0.82, "r²SCAN+rVV10": 0.9, "optB88-vdW": 0.86, "RPBE": 0.89}, {"member": "tetragonal WSi₂(112)", "note": "CH2* moves distant atoms of the slab by up to 0.41 Å, so its energy may include a change of the face itself. The top moves distant atoms of the slab by up to 0.44 Å, so its energy may include a change of the face itself.", "rev-vdW-DF2": 0.98, "r²SCAN+rVV10": 1.06, "optB88-vdW": 1.02, "RPBE": 1.05}, {"member": "β-Mo₂N(001)", "rev-vdW-DF2": 1.27, "r²SCAN+rVV10": 1.34, "optB88-vdW": 1.24, "RPBE": 1.26}, {"member": "γ-TiAl(110)", "rev-vdW-DF2": 1.23, "r²SCAN+rVV10": 1.29, "optB88-vdW": 1.22, "RPBE": 1.36}, {"member": "δ-Ni₂Si(100)", "rev-vdW-DF2": 1.39, "r²SCAN+rVV10": 1.39, "optB88-vdW": 1.41, "RPBE": 1.54}, {"member": "ε-TaN(10-11)", "rev-vdW-DF2": 1.61, "r²SCAN+rVV10": 1.69, "optB88-vdW": 1.5, "RPBE": 1.46}, {"member": "η₂-CuAl(001)", "note": "The top has a force of 0.38 eV/Å in the run that gave its energy. The minimum just after the top lies 0.32 eV below the products apart, so the way back from there is that much higher.", "rev-vdW-DF2": 1.91, "r²SCAN+rVV10": 1.73, "optB88-vdW": 1.84, "RPBE": 2.03}, {"member": "θ-CuAl₂(001)", "rev-vdW-DF2": 1.1, "r²SCAN+rVV10": 1.22, "optB88-vdW": 1.02, "RPBE": 1.1}, {"member": "θ-CuAl₂(101)", "note": "N* moves an atom of the slab by 0.82 Å, so it doesn't simply lie on the face as that was cut. The minimum just after the top lies 0.34 eV below the products apart, so the way back from there is that much higher.", "rev-vdW-DF2": 1.32, "r²SCAN+rVV10": 1.38, "optB88-vdW": 1.3, "RPBE": 1.22}], "agreement": {"margin": 0.05, "all methods but RPBE": {"on_each_member's_sign": {"agree": 60, "disagree": 0}, "on_each_pair's_order": {"agree": 1524, "disagree": 31, "too_close_to_tell": 215}}, "all methods": {"on_each_member's_sign": {"agree": 60, "disagree": 0}, "on_each_pair's_order": {"agree": 1448, "disagree": 74, "too_close_to_tell": 248}}, "r²SCAN+rVV10 against rev-vdW-DF2": {"on_each_member's_sign": {"agree": 60, "disagree": 0}, "on_each_pair's_order": {"agree": 1565, "disagree": 21, "too_close_to_tell": 184}, "mean_difference": 0.042, "mean_absolute_difference_as_percent_of_the_mean_size": 5.0, "mean_absolute_difference_in_changes_between_members_as_percent_of_their_mean_size": 15.6}, "optB88-vdW against rev-vdW-DF2": {"on_each_member's_sign": {"agree": 60, "disagree": 0}, "on_each_pair's_order": {"agree": 1594, "disagree": 3, "too_close_to_tell": 173}, "mean_difference": -0.0158, "mean_absolute_difference_as_percent_of_the_mean_size": 3.0, "mean_absolute_difference_in_changes_between_members_as_percent_of_their_mean_size": 12.3}, "RPBE against rev-vdW-DF2": {"on_each_member's_sign": {"agree": 60, "disagree": 0}, "on_each_pair's_order": {"agree": 1534, "disagree": 29, "too_close_to_tell": 207}, "mean_difference": 0.0672, "mean_absolute_difference_as_percent_of_the_mean_size": 6.2, "mean_absolute_difference_in_changes_between_members_as_percent_of_their_mean_size": 21.4}}}]}